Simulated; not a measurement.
{"formula": "MgCoSn2V3(PO4)6", "space_group": "P1", "property": "effective masses", "method": {"name": "r²SCAN+U without spin–orbit coupling or phonons, as the bare bands' conductivity masses, averaged over each edge's carriers at 300 K", "program": "The DFT code and BoltzTraP2 26.3.1"}, "notes": ["A carrier's mass is the harmonic mean over directions.", "The distance to the next band is the least at one k-point, among the states within 0.1 eV of the edge.", "A density-of-states mass is that of one band with both spins which would hold as many carriers.", "The moments are held in their order, which a real crystal may have lost at 300 K. Another order, even of nearly the same energy, can halve or double a heavy mass.", "Values are capped at 50 mₑ. A heavier mass is only rough, and the interpolation's noise can make it far too light.", "These masses can depend strongly on the U, and with the same U two codes differed by a quarter in one of our tests. Real carriers in such a crystal may hop as small polarons, which are left out.", "Coordinates of k are in the reciprocal axes of the conventional cell.", "The remaining notes are on the crystal's structure and ground state.", "In our tests on oxides, the gap in r²SCAN with a U missed measured ones by 0.5 eV on average, and was about as often too wide as too narrow.", "r²SCAN+U can choose the wrong magnetic order, or give one to a crystal that really has none."], "caution": "Some of these results are doubtful; see the notes after them.", "structure": {"cell": {"a": 8.268, "b": 8.467, "c": 9.086, "alpha": 63.09, "beta": 63.16, "gamma": 60.19}, "sites": [["Mg", "1a", 0.0087, 0.0056, -0.0039], ["Co", "1a", 0.9908, 0.7283, 0.8696], ["Sn", "1a", 0.4576, 0.0696, 0.8108], ["Sn", "1a", 0.8392, 0.5898, 0.2784], ["V", "1a", 0.1865, 0.9074, 0.2974], ["V", "1a", 0.4564, 0.2366, 0.4079], ["V", "1a", 0.6693, 0.4257, 0.7908], ["P", "1a", 0.0748, 0.1135, 0.6025], ["P", "1a", 0.2838, 0.5993, 0.1099], ["P", "1a", 0.3603, 0.5355, 0.5968], ["P", "1a", 0.5697, 0.0456, 0.1007], ["P", "1a", 0.7874, 0.8242, 0.593], ["P", "1a", 0.8522, 0.3171, 0.1066], ["O", "1a", 0.0417, 0.1492, 0.1354], ["O", "1a", 0.0831, 0.9527, 0.7768], ["O", "1a", 0.1153, 0.0489, 0.4565], ["O", "1a", 0.1176, 0.59, 0.078], ["O", "1a", 0.1645, 0.5523, 0.7314], ["O", "1a", 0.2108, 0.8074, 0.1093], ["O", "1a", 0.2397, 0.1834, 0.5577], ["O", "1a", 0.2927, 0.4737, 0.2922], ["O", "1a", 0.3553, 0.6741, 0.4178], ["O", "1a", 0.4449, 0.94, 0.1373], ["O", "1a", 0.4551, 0.328, 0.5771], ["O", "1a", 0.4731, 0.5542, 0.97], ["O", "1a", 0.4971, 0.1361, 0.2389], ["O", "1a", 0.4988, 0.5532, 0.6516], ["O", "1a", 0.5718, 0.1901, 0.9183], ["O", "1a", 0.5966, 0.9826, 0.5496], ["O", "1a", 0.6838, 0.2926, 0.2716], ["O", "1a", 0.7864, 0.8986, 0.0918], ["O", "1a", 0.7829, 0.6287, 0.6572], ["O", "1a", 0.7803, 0.8779, 0.742], ["O", "1a", 0.8356, 0.2866, 0.9585], ["O", "1a", 0.8541, 0.5136, 0.065], ["O", "1a", 0.8809, 0.2782, 0.6298], ["O", "1a", 0.9576, 0.8426, 0.4304]], "relaxed_in": "r²SCAN+U (U = 2.3 eV on Co and 1 eV on V)", "starting_structure": "a calculated one from the Materials Project"}, "values": {"electron_mass_mₑ": "over 50", "electron_masses_by_direction_mₑ": {"at 14° from c": 37, "at 21° from the normal to the bc plane": "over 50", "at 6° from the normal to the ac plane": "over 50"}, "electron_density_of_states_mass_mₑ": 12, "effective_density_of_conduction_states_at_300_K_per_cm3": 1e+21, "conduction_bottom_at": "zone-boundary point k = (0, 0.5, 0)", "distance_to_the_next_conduction_band_of_its_spin_eV": 0.11, "distance_to_the_conduction_bottom_of_the_other_spin_eV": 1.0, "hole_mass_mₑ": 37, "hole_masses_by_direction_mₑ": {"at 6° from [1−1−1]": 15, "at 10° from [11−1]": "over 50", "at 5° from [1−11]": "over 50"}, "hole_density_of_states_mass_mₑ": 11, "effective_density_of_valence_states_at_300_K_per_cm3": 9e+20, "valence_top_at": "zone-boundary point k = (0.5, 0, 0.5)", "distance_to_the_next_valence_band_of_its_spin_eV": 0.03, "distance_to_the_valence_top_of_the_other_spin_eV": 1.15}, "ground_state": {"method": "r²SCAN+U", "program": "dft", "energy_above_hull_meV_per_atom": 59, "magnetic_order": "ferrimagnetic", "kind_of_order_is_decided_in_this_method": false}, "notes_on_the_results": {"notes": ["Electrons, whose edge lies at the zone-boundary point k = (0, 0.5, 0): 37.2 mₑ at 14° from c, 110 at 21° from the normal to the bc plane and 760 at 6° from the normal to the ac plane, with a harmonic mean of 80. Their density-of-states mass, that of one band with both spins which would hold as many carriers as all their valleys do, is 11.9 mₑ. At the edge's own wavevector, the next band of its spin lies 0.15 eV higher. Among the states within 0.1 eV of the edge, that vertical distance falls to about 0.11 eV. The other spin's edge lies about 1.00 eV higher.", "Holes, whose edge lies at the zone-boundary point k = (0.5, 0, 0.5): 15.2 mₑ at 6° from [1−1−1], 100 at 10° from [11−1] and 200 at 5° from [1−11], with a harmonic mean of 37.0. Their density-of-states mass, that of one band with both spins which would hold as many carriers as all their valleys do, is 10.9 mₑ. At the edge's own wavevector, the next band of its spin lies 0.11 eV lower. Among the states within 0.1 eV of the edge, that vertical distance falls to about 0.03 eV. The other spin's edge lies about 1.15 eV lower.", "The gap of these bands, 0.53 eV, is well under HSE06's, 1.84, but HSE06 can overstate the gaps of such compounds, so either may be the nearer.", "The real crystal may be a metal, without these band edges.", "The remaining notes are on the crystal's structure and ground state.", "The magnetic order is undecided, since the lowest states are too close to rank with confidence."], "on_the_method": {"known_error": "We have no test on magnets or on bands as narrow as its electrons' and holes', whose masses depend strongly on the functional and the U, and whose real carriers often hop as small polarons."}}, "run_times": {"this_property": ["r²SCAN+U single point with band energies, 4 runs (37 atoms, 80 k-points, spin-polarised): from 98 s (bands at 77 k-points) to 8.1 min (bands at 320 k-points) on 16 vCPUs (AMD EPYC), summing to 18 min.", "BoltzTraP2, band interpolation and Boltzmann transport (37 atoms, 6 bands, 104 irreducible k-points): 5 s on 4 vCPUs (AMD EPYC).", "Together these used 4.9 vCPU-hours."]}}